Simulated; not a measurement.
{"formula": "LaSbO", "space_group": "C2/m", "property": "relaxed structure and formation energy", "method": {"name": "r²SCAN", "program": "dft", "known_error": "On oxides and halides in our tests, it missed measured formation enthalpies by 0.07 eV per atom and volumes by 1% on average. Its competing phases and elements may have used any of our builds. Put on one zero, their energies agreed within 0.13 meV per atom in nine of ten, but about one magnetic run in fifty ended in another state."}, "notes": ["The values with spin–orbit coupling rest on a further run, with no atom moved. All the others leave it out.", "The hull is built from a list of measured and predicted phases of these elements, in the same method. Most of those were relaxed by a learned potential and then loosely by DFT, which in a few left the potential's cell as it was.", "The formation energy is relative to double hcp La, rhombohedral Sb and O₂ molecules.", "Our list of phases has no other structure of this formula, so none was compared."], "caution": "Some of these results are doubtful; see the notes after them.", "values": {"formation_energy_eV_per_atom": -2.469, "energy_above_hull_meV_per_atom": 7, "cohesive_energy_eV_per_atom": 5.57, "band_gap_eV": 0.0, "states_at_fermi_level_per_eV_per_atom": 0.016, "unenhanced_sommerfeld_coefficient_mJ_per_K2_per_mol_of_atoms": 0.04, "density_g_per_cm3": 6.43, "volume_Å3_per_atom": 23.81, "magnetic_order": "none", "formation_energy_with_spin_orbit_eV_per_atom": -2.471, "band_gap_with_spin_orbit_eV": 0.0, "states_at_fermi_level_with_spin_orbit_per_eV_per_atom": 0.018, "dimensions_of_bonding": 3, "is_polar": false, "nearest_neighbours_Å": {"La–O": 2.41, "Sb–Sb": 2.89}, "neighbours": {"La": "4 O at 2.41 Å, 1 Sb at 3.28 Å and 4 La (3 at 3.76 and 1 at 3.77 Å) [4 more Sb at 3.83 to 3.85 Å]", "Sb": "4 Sb (1 at 2.89, 2 at 3.13 and 1 at 3.37 Å) and 1 La at 3.28 Å [4 more La at 3.83 to 3.85 Å]", "O": "4 La at 2.41 Å [OLa₄ tetrahedron, angles 103 to 124°]"}, "lowest_mixture_of_other_formulas": [{"formula": "La2SbO2", "space_group": "Cmce", "share_of_atoms": 0.833, "formation_energy_eV_per_atom": -2.971, "structure_is_from": "our own calculations"}, {"formula": "Sb", "share_of_atoms": 0.167}], "energy_above_that_mixture_meV_per_atom": 7}, "structure": {"cell": {"a": 6.008, "b": 5.99, "c": 7.946, "beta": 91.96}, "sites": [["La", "4i", 0.244, 0, 0.8568], ["Sb", "4i", 0.2685, 0, 0.4447], ["O", "4g", 0, 0.2497, 0]], "relaxed_in": "r²SCAN", "before_relaxation": {"source": "a calculated one from the Alexandria database", "space_group": "C2/m", "cell": {"a": 6.003, "b": 6.002, "c": 7.982, "beta": 91.12}, "sites": [["La", "4i", 0.2468, 0, 0.8569], ["Sb", "4i", 0.2645, 0, 0.4444], ["O", "4g", 0, 0.2497, 0]]}}, "notes_on_the_results": {"notes": ["DFT reaches this structure both by itself and after a learned potential has taken the relaxation's first steps. No distortion of lower symmetry was looked for, except any that an order of spins or orbitals brings, so the crystal may be unstable against one.", "The states at the Fermi level are averaged over about 0.1 eV. The mesh of k-points doesn't resolve so few, so they and the Sommerfeld coefficient are only rough.", "In a separate calculation of its elastic constants at 0 K, a strain lowered the structure's energy, so it came out mechanically unstable. These values are for it undistorted.", "Through its 4 O, La shares edges with 4 La, and corners with 4 La (La–O–La 124°). That count leaves out Sb.", "The relaxed crystal is itself among the listed phases, one from Alexandria.", "No moments survive from a start with parallel spins.", "Any gap is under 0.05 eV, as the valence and conduction bands touch or nearly do.", "With spin–orbit coupling it has no gap, as the valence and conduction bands touch. Without it there is none, as they overlap by at least 0.02 eV.", "Its bands, in r²SCAN, touch or overlap only slightly, and that functional can close a real gap."]}, "run_times": {"relaxation_and_ground_state": ["The learned potential PET-MAD, first guess at the structure, which DFT may not use (6 atoms): 13 s on 4 vCPUs (AMD EPYC).", "r²SCAN single point, 7 runs (6 atoms): from 5 s to 30 s (both of those: 64 k-points, spin-polarised) on 4 vCPUs, summing to 94 s.", "r²SCAN relaxation, 4 runs (6 atoms): from 14 s (64 k-points, 5 steps) to 37 s (300 k-points, 9 steps) on 4 vCPUs (Intel Xeon), summing to 1.7 min.", "r²SCAN single point with band energies, 4 runs (6 atoms, 144 k-points): from 14 s (bands at 37 k-points) to 27 s (bands at 228 k-points) on 4 vCPUs (AMD EPYC), summing to 73 s.", "r²SCAN single point with band energies (6 atoms, 144 k-points, bands at 1,418 k-points): 33 s on 16 vCPUs (AMD EPYC).", "r²SCAN single point with density of states (6 atoms, 128 k-points, 1,024-point k-mesh for the density of states): 11 s on 16 vCPUs (AMD EPYC).", "r²SCAN+SOC single point with density of states (6 atoms, 128 k-points, 1,024-point k-mesh for the density of states): 22 s on 16 vCPUs (AMD EPYC).", "r²SCAN+SOC single point with band energies (6 atoms, 128 k-points, bands at 14 k-points): 9 s on 16 vCPUs (AMD EPYC).", "Together these used 39 vCPU-minutes."]}}